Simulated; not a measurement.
{"formula": "TiFeCo2Ir2Ga2", "space_group": "P-4m2", "property": "plasma frequency and Fermi velocity", "method": {"name": "r²SCAN", "program": "The DFT code and BoltzTraP2 26.3.1", "known_error": "In our tests on 28 metals, its plasma frequencies missed the measured ones by 13% in the median and were mostly too high, most of all in the magnets Fe and FeSn, at 1.7 and 2.6 times the measured."}, "notes": ["BoltzTraP2 interpolated the bands from 189 irreducible k-points. The sums over the Fermi surface are at 300 K, without spin–orbit coupling. The plasma frequency is Drude's, unscreened. All electrons are taken to have one mean free path λ, which isn't calculated. Correlations that make electrons heavier are left out.", "These are the figures of the magnetic order that is given, and can change much with that order.", "The remaining notes are on the crystal's structure and ground state.", "r²SCAN puts the magnetic metals Cr, Fe and Co too low in energy beside many of their compounds, so one that has been made can seem unstable, most of all where that element is among its competing phases.", "r²SCAN can give a metal moments that are too large, or that the real one lacks, and can choose the wrong order."], "structure": {"cell": {"a": 4.215, "c": 5.927}, "sites": [["Ti", "1a", 0, 0, 0], ["Fe", "1c", 0.5, 0.5, 0.5], ["Co", "2g", 0, 0.5, 0.2618], ["Ir", "2g", 0, 0.5, 0.7491], ["Ga", "1b", 0.5, 0.5, 0], ["Ga", "1d", 0, 0, 0.5]], "relaxed_in": "r²SCAN", "starting_structure": "a calculated one from the Open Quantum Materials Database"}, "values": {"plasma_frequency_eV": 3.09, "rms_fermi_velocity_1e5_m_per_s": 5.17, "resistivity_times_mean_free_path_1e-16_ohm_m2": 27.7, "lowest_plasma_frequency_eV": 1.7, "highest_plasma_frequency_eV": 3.59, "resistivity_times_mean_free_path_along_best_axis_1e-16_ohm_m2": 20.7, "resistivity_times_mean_free_path_along_worst_axis_1e-16_ohm_m2": 84.7, "spin_polarisation_of_current_percent": 100}, "ground_state": {"method": "r²SCAN", "program": "dft", "energy_above_hull_meV_per_atom": 25, "magnetic_order": "ferromagnetic"}, "notes_on_the_results": {"notes": ["The plasma frequency is 3.59 eV in the ab plane and 1.70 along c, with a root mean square of 3.09.", "The resistivity times λ is 20.7 × 10⁻¹⁶ Ω m² in the ab plane and 84.7 along c, with a harmonic mean of 27.7.", "The mean plasma frequency is 3.09 eV for the majority spin and 0.01 eV for the minority spin, which add in squares. In these sums the two spins have 0.18 and 0.00 states per eV and atom. With one relaxation time, the current's spin polarisation is 100%, in favour of the majority spin."]}, "run_times": {"this_property": ["r²SCAN single point with band energies, 3 runs (8 atoms, 864 k-points, spin-polarised): from 18 s (bands at 84 k-points) to 34 s (bands at 320 k-points) on 16 vCPUs (AMD EPYC), summing to 78 s.", "BoltzTraP2, band interpolation and Boltzmann transport, 2 runs (8 atoms, 8 bands): 5 s (84 irreducible k-points) and 5 s (189 irreducible k-points) on 4 vCPUs (AMD EPYC).", "Together these used 21 vCPU-minutes."]}}